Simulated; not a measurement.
{"material": "amorphous Zr₀.₆Y₀.₄O₁.₈ on monolayer MoS₂", "family": "amorphous insulators on monolayer channels", "design": {"channel": "MoS2", "host": "Zr", "guest": "Y", "share": 0.4, "nitrogen": 0}, "what": "one periodic stack of partly crystallised Zr₀.₆Y₀.₄O₁.₈ and monolayer MoS₂, with two interfaces", "formula": "Mo12Y16Zr24H8O76S24", "method": "A stack is periodic, with one perfect trigonal prismatic sheet of 12 formula units between the two faces of a film of the insulator. The film was melted and quenched alone by the learned potential PET-MAD, with every mass set to 25 u, and four hydrogens on each face, which extra anions balance (two H₂O in an oxide). Restraints kept it within 21 Å, the anions apart, and each hydrogen on an anion near its face. That potential, with D3's dispersion, laid the sheet on the film and set the stack's height. Then r²SCAN+rVV10 relaxed its atoms for up to about eight steps at Γ, and r²SCAN at one other k-point lined up the sheet and the film's middle by the potentials at their atoms. The insulator's edges are medians over 6 cells of the glass alone, which PET-MAD quenched and r²SCAN relaxed. They are from PBE0 with 1/ε∞ of exact exchange, in one snapshot of PET-MAD's zero-point and 300 K vibrations. The sheet is cut from the 2H crystal, as r²SCAN+rVV10 relaxes that. Its edges are the free sheet's in HSE06, each moved as spin–orbit coupling moves r²SCAN's. The code is our DFT code, but for the crystal, the spin–orbit shifts and the glass's ε∞, which are VASP's.", "check_against_measurements": {"summary": "This method failed its check, against 20 barriers for holes by photoemission on MoS₂ and WS₂ of one or more layers. A change of insulator was 1.31 eV off (root mean square), where 0.5 was allowed and predicting no change gives 1.28. The values were 1.0 eV off, and the worst, one each of TiO₂ and ZnO, 2.5 eV. Three changes of channel on silica were 0.95 eV off, against 0.57. Six conduction edges by internal photoemission were from 0.4 eV too low to 1.4 eV too high. These figures are from before hydrogen was tethered to the anions in the melt. The channel's gap, which the barrier for electrons subtracts, is unchecked, as are the density, the permittivity and the bonds.", "properties": {}}, "caveats": ["The barriers rest on the dipoles of the film's faces, which the potential and the assumed amount of hydrogen set, and the standard errors leave that out. The potential feels no long-range field, and nothing keeps a film unpolarised. So a stack's barriers are for the film's middle, between faces whose own can differ by 2 eV. An insulator that is grown on a sheet may meet it quite differently, and its screening of the sheet's gap isn't included.", "A stack has a gap if r²SCAN gives it over 0.3 eV at its one k-point. The others are averaged in, and the mean is unsound if they are the majority.", "By our own rule, a cell is partly crystallised if its cations' strongest Bragg peak is over half a perfect crystal's. Glassy ones have 0.15 to 0.4 of it, and some lie between.", "The hybrid's gaps of these glasses can miss those of real films by about 2 eV either way. Silica's is 9.9 eV against a measured 8.9 (Afanas'ev and Stesmans, 2000).", "The quick quench leaves defects in some films, such as molecules of water, or silicon with under four anions."], "against_photoemission": "This very pair wasn't compared. In the check's ZrO₂ on monolayer MoS₂, the barrier for holes is 1.51 eV below one group's measured value. In the check's ZrO₂ on multilayer MoS₂, the barrier for holes is 0.23 eV above one group's measured value. Those two groups' measurements conflict by about 1.7 eV, once the calculated change with thickness is allowed for. This design may miss by another amount.", "this_stack": {"electron_barrier_ev": 2.511, "hole_barrier_ev": 1.089, "r2scan_gap_at_one_k_point_ev": 1.999}, "mean_of_all_stacks": {"electron_barrier_ev": 2.706, "hole_barrier_ev": 0.896, "percent_with_a_gap": 100.0}, "partly_crystallised": true, "strongest_bragg_peak_of_the_cations": 0.532, "closest_pair_across_without_hydrogen": {"atoms": "S–O", "angstrom": 2.92}, "hydrogens_on_no_anion": 0, "oxygens_with_two_or_more_hydrogens": 0, "quench_ps": 14.1, "structure_from_learned_potential": {"lattice_angstrom": [[11.0, 0.0, 0.0], [-5.5, 9.526, 0.0], [0.0, 0.0, 26.098]], "sites_fractional": [["Mo", 0.1572, 0.6655, 0.0469], ["S", 0.8231, 0.3316, 0.9872], ["S", 0.8237, 0.3311, 0.1067], ["Mo", 0.3238, 0.9987, 0.0465], ["S", 0.9901, 0.6646, 0.9873], ["S", 0.9911, 0.666, 0.1065], ["Mo", 0.1548, 0.1632, 0.0464], ["S", 0.8241, 0.8316, 0.9875], ["S", 0.8248, 0.8326, 0.1068], ["Mo", 0.3246, 0.4997, 0.0466], ["S", 0.9891, 0.1641, 0.9868], ["S", 0.9902, 0.1647, 0.1065], ["Mo", 0.4918, 0.8326, 0.0466], ["S", 0.1549, 0.4964, 0.9885], ["S", 0.1569, 0.4982, 0.1061], ["Mo", 0.4914, 0.3313, 0.0476], ["S", 0.1567, 0.9979, 0.9869], ["S", 0.157, 0.9987, 0.1062], ["Mo", 0.6578, 0.6661, 0.0475], ["S", 0.3248, 0.3316, 0.9881], ["S", 0.322, 0.3315, 0.1051], ["Mo", 0.8241, 0.9984, 0.047], ["S", 0.4926, 0.6663, 0.987], ["S", 0.4907, 0.6662, 0.1063], ["Mo", 0.6575, 0.1645, 0.0471], ["S", 0.3247, 0.8321, 0.9868], ["S", 0.3247, 0.8325, 0.1061], ["Mo", 0.824, 0.4981, 0.0473], ["S", 0.4921, 0.1658, 0.9874], ["S", 0.4905, 0.1642, 0.1067], ["Mo", 0.9906, 0.832, 0.0468], ["S", 0.657, 0.4994, 0.9892], ["S", 0.6576, 0.4991, 0.1072], ["Mo", 0.9887, 0.3294, 0.047], ["S", 0.6587, 0.9995, 0.9876], ["S", 0.6573, 0.9981, 0.1066], ["Zr", 0.4675, 0.3429, 0.2893], ["Zr", 0.6064, 0.5214, 0.3889], ["O", 0.7642, 0.4385, 0.6643], ["O", 0.0433, 0.6526, 0.6984], ["O", 0.8673, 0.1862, 0.7345], ["Y", 0.4145, 0.3329, 0.6122], ["O", 0.0716, 0.1036, 0.4386], ["O", 0.1758, 0.9005, 0.4069], ["Zr", 0.5111, 0.2423, 0.486], ["Zr", 0.6145, 0.2132, 0.3634], ["Zr", 0.1582, 0.2342, 0.4982], ["O", 0.5369, 0.2083, 0.295], ["Zr", 0.3123, 0.8857, 0.453], ["Zr", 0.726, 0.6364, 0.5228], ["O", 0.2567, 0.4539, 0.4783], ["O", 0.0658, 0.9216, 0.6307], ["O", 0.1685, 0.5279, 0.5795], ["O", 0.0005, 0.9877, 0.3542], ["O", 0.2545, 0.3604, 0.568], ["Y", 0.1404, 0.7501, 0.7746], ["O", 0.8954, 0.3137, 0.6363], ["O", 0.5745, 0.0423, 0.7093], ["Zr", 0.7578, 0.3573, 0.5915], ["Zr", 0.1986, 0.932, 0.5719], ["O", 0.7116, 0.4863, 0.8802], ["O", 0.7044, 0.2151, 0.8278], ["O", 0.8933, 0.6331, 0.48], ["O", 0.5233, 0.5472, 0.58], ["O", 0.2753, 0.6028, 0.8805], ["O", 0.6895, 0.2315, 0.4678], ["Y", 0.9344, 0.9762, 0.581], ["O", 0.4207, 0.661, 0.6882], ["O", 0.4027, 0.7817, 0.4167], ["O", 0.7945, 0.5532, 0.5768], ["Y", 0.4985, 0.7461, 0.8489], ["O", 0.6402, 0.8474, 0.7816], ["Zr", 0.4982, 0.9351, 0.5641], ["O", 0.1608, 0.0886, 0.5497], ["O", 0.9216, 0.9824, 0.7868], ["O", 0.1131, 0.5963, 0.4441], ["O", 0.7711, 0.7642, 0.6019], ["O", 0.1484, 0.4634, 0.6821], ["Y", 0.365, 0.0397, 0.701], ["O", 0.9491, 0.281, 0.4432], ["O", 0.397, 0.8662, 0.8028], ["O", 0.3058, 0.8207, 0.7133], ["O", 0.4904, 0.2366, 0.6658], ["Y", 0.0531, 0.1077, 0.7209], ["O", 0.7587, 0.1662, 0.3512], ["Y", 0.965, 0.8508, 0.4397], ["O", 0.3967, 0.0218, 0.519], ["O", 0.3456, 0.5854, 0.785], ["O", 0.6169, 0.4553, 0.4709], ["Y", 0.9332, 0.4263, 0.7159], ["O", 0.7379, 0.728, 0.414], ["Zr", 0.6015, 0.8003, 0.4387], ["O", 0.2487, 0.2308, 0.311], ["O", 0.7799, 0.9991, 0.4302], ["O", 0.1945, 0.0328, 0.7484], ["O", 0.2581, 0.3271, 0.8672], ["Zr", 0.1649, 0.4313, 0.8288], ["Y", 0.8477, 0.4331, 0.8394], ["O", 0.6725, 0.1094, 0.5918], ["O", 0.5569, 0.288, 0.5609], ["O", 0.0581, 0.5274, 0.7932], ["Zr", 0.5061, 0.0635, 0.8352], ["O", 0.9054, 0.4152, 0.5324], ["O", 0.4805, 0.1796, 0.7691], ["Zr", 0.0812, 0.6204, 0.5258], ["O", 0.8555, 0.8469, 0.5097], ["Zr", 0.7998, 0.1338, 0.4886], ["O", 0.4211, 0.3589, 0.219], ["Y", 0.2534, 0.1242, 0.39], ["O", 0.4632, 0.5929, 0.3993], ["O", 0.3716, 0.1016, 0.8675], ["O", 0.2274, 0.2838, 0.6671], ["O", 0.1708, 0.3001, 0.7706], ["O", 0.6693, 0.8912, 0.6726], ["O", 0.6658, 0.681, 0.8447], ["O", 0.1364, 0.8325, 0.5031], ["O", 0.6136, 0.9673, 0.8695], ["O", 0.9712, 0.3029, 0.8542], ["O", 0.0868, 0.7157, 0.5928], ["O", 0.6029, 0.5326, 0.3129], ["Y", 0.8142, 0.097, 0.8211], ["O", 0.4466, 0.0873, 0.4174], ["Zr", 0.335, 0.4616, 0.7241], ["Zr", 0.4987, 0.8411, 0.7324], ["O", 0.3504, 0.9339, 0.6171], ["Zr", 0.8025, 0.7734, 0.7826], ["O", 0.1561, 0.3935, 0.3631], ["O", 0.605, 0.9442, 0.4996], ["O", 0.9441, 0.7235, 0.8034], ["O", 0.7368, 0.4212, 0.3796], ["O", 0.4527, 0.402, 0.7678], ["O", 0.5536, 0.6758, 0.4984], ["O", 0.457, 0.3148, 0.3729], ["O", 0.769, 0.4318, 0.7637], ["Zr", 0.6004, 0.6885, 0.646], ["Y", 0.8689, 0.4416, 0.4439], ["Y", 0.2294, 0.6822, 0.6479], ["O", 0.5093, 0.4857, 0.6768], ["O", 0.3119, 0.7386, 0.5175], ["Zr", 0.3708, 0.5796, 0.5437], ["Zr", 0.5918, 0.3715, 0.7254], ["O", 0.3293, 0.2322, 0.4688], ["O", 0.9629, 0.169, 0.5387], ["Y", 0.9389, 0.155, 0.3774], ["Zr", 0.7559, 0.1007, 0.6688], ["Y", 0.3116, 0.2035, 0.8098], ["O", 0.7581, 0.7057, 0.7077], ["Zr", 0.2646, 0.5562, 0.4153], ["O", 0.9502, 0.1132, 0.6457], ["O", 0.4666, 0.751, 0.596], ["Y", 0.9016, 0.6862, 0.6479], ["Zr", 0.0934, 0.3294, 0.6213], ["H", 0.2108, 0.3739, 0.3385], ["H", 0.9773, 0.9314, 0.3237], ["H", 0.3991, 0.3732, 0.1847], ["H", 0.1867, 0.1877, 0.2825], ["H", 0.2446, 0.5946, 0.9156], ["H", 0.2781, 0.3331, 0.9033], ["H", 0.6801, 0.6067, 0.862], ["H", 0.6344, 0.4247, 0.9017]]}, "structure_after_r2scan": {"lattice_angstrom": [[11.0, 0.0, 0.0], [-5.5, 9.526, 0.0], [0.0, 0.0, 26.098]], "sites_fractional": [["Mo", 0.1439, 0.6797, 0.0475], ["S", 0.8106, 0.3456, 0.9877], ["S", 0.8106, 0.3455, 0.1076], ["Mo", 0.3113, 0.013, 0.0471], ["S", 0.9768, 0.6783, 0.9873], ["S", 0.9776, 0.6796, 0.1073], ["Mo", 0.1429, 0.1779, 0.0473], ["S", 0.8103, 0.8454, 0.9875], ["S", 0.8115, 0.8458, 0.1074], ["Mo", 0.3111, 0.5136, 0.0475], ["S", 0.9764, 0.1782, 0.9874], ["S", 0.977, 0.1781, 0.1075], ["Mo", 0.4778, 0.8464, 0.0473], ["S", 0.1421, 0.5114, 0.9888], ["S", 0.1439, 0.5126, 0.1073], ["Mo", 0.4784, 0.3458, 0.0482], ["S", 0.1443, 0.0124, 0.9871], ["S", 0.1443, 0.0121, 0.107], ["Mo", 0.6443, 0.6791, 0.0479], ["S", 0.3118, 0.346, 0.9885], ["S", 0.3094, 0.3457, 0.1066], ["Mo", 0.8105, 0.0121, 0.0476], ["S", 0.4789, 0.6801, 0.9873], ["S", 0.4774, 0.6797, 0.1073], ["Mo", 0.644, 0.179, 0.0478], ["S", 0.311, 0.8461, 0.9872], ["S", 0.3111, 0.8466, 0.1071], ["Mo", 0.8107, 0.5125, 0.0476], ["S", 0.4787, 0.1803, 0.9876], ["S", 0.4772, 0.1783, 0.1077], ["Mo", 0.9776, 0.8456, 0.0471], ["S", 0.6437, 0.5128, 0.9887], ["S", 0.6447, 0.5127, 0.108], ["Mo", 0.9764, 0.3443, 0.0478], ["S", 0.6446, 0.0133, 0.9879], ["S", 0.6439, 0.0121, 0.1075], ["Zr", 0.4762, 0.3369, 0.2899], ["Zr", 0.6125, 0.5196, 0.3894], ["O", 0.7671, 0.4346, 0.6642], ["O", 0.0466, 0.6489, 0.698], ["O", 0.8702, 0.184, 0.7343], ["Y", 0.4164, 0.3271, 0.6107], ["O", 0.0768, 0.0969, 0.4396], ["O", 0.1792, 0.8949, 0.4065], ["Zr", 0.5147, 0.2385, 0.4852], ["Zr", 0.6226, 0.2127, 0.3663], ["Zr", 0.1622, 0.2335, 0.4981], ["O", 0.5521, 0.2092, 0.2963], ["Zr", 0.3148, 0.8805, 0.4532], ["Zr", 0.7283, 0.6312, 0.5226], ["O", 0.2653, 0.4533, 0.4777], ["O", 0.0676, 0.9174, 0.6312], ["O", 0.1691, 0.5234, 0.5786], ["O", 0.0055, 0.984, 0.3544], ["O", 0.2576, 0.3583, 0.5674], ["Y", 0.1441, 0.7469, 0.7739], ["O", 0.8983, 0.3099, 0.6359], ["O", 0.5781, 0.0376, 0.7101], ["Zr", 0.7607, 0.3526, 0.5913], ["Zr", 0.2015, 0.9293, 0.5717], ["O", 0.718, 0.4791, 0.8842], ["O", 0.7087, 0.2126, 0.8271], ["O", 0.8988, 0.6256, 0.4797], ["O", 0.5264, 0.5424, 0.579], ["O", 0.2776, 0.5956, 0.8803], ["O", 0.6948, 0.2307, 0.4623], ["Y", 0.9378, 0.9721, 0.581], ["O", 0.4227, 0.6554, 0.6874], ["O", 0.4088, 0.7797, 0.4177], ["O", 0.8006, 0.5497, 0.576], ["Y", 0.4997, 0.7428, 0.8483], ["O", 0.6426, 0.8423, 0.7816], ["Zr", 0.4995, 0.9307, 0.5638], ["O", 0.1669, 0.0886, 0.551], ["O", 0.9233, 0.9765, 0.785], ["O", 0.1235, 0.5971, 0.4445], ["O", 0.7746, 0.76, 0.602], ["O", 0.1508, 0.4585, 0.6815], ["Y", 0.3698, 0.036, 0.7005], ["O", 0.9628, 0.2787, 0.4454], ["O", 0.3984, 0.8612, 0.8027], ["O", 0.3102, 0.8166, 0.7128], ["O", 0.4938, 0.2328, 0.665], ["Y", 0.0575, 0.1021, 0.7197], ["O", 0.7706, 0.1714, 0.3541], ["Y", 0.9699, 0.8468, 0.44], ["O", 0.3999, 0.0193, 0.5187], ["O", 0.348, 0.581, 0.7838], ["O", 0.6165, 0.4529, 0.4709], ["Y", 0.9356, 0.4222, 0.7153], ["O", 0.7427, 0.7243, 0.4154], ["Zr", 0.608, 0.8006, 0.4392], ["O", 0.2565, 0.2237, 0.3111], ["O", 0.7872, 0.9987, 0.432], ["O", 0.1985, 0.0272, 0.7483], ["O", 0.2634, 0.3241, 0.866], ["Zr", 0.1678, 0.4265, 0.827], ["Y", 0.8518, 0.4302, 0.8384], ["O", 0.675, 0.1046, 0.592], ["O", 0.5618, 0.2836, 0.5598], ["O", 0.0611, 0.5235, 0.7923], ["Zr", 0.5103, 0.0609, 0.8335], ["O", 0.9036, 0.4045, 0.531], ["O", 0.4842, 0.1751, 0.7686], ["Zr", 0.0806, 0.6169, 0.5258], ["O", 0.8613, 0.8408, 0.5104], ["Zr", 0.8051, 0.136, 0.4898], ["O", 0.4261, 0.3438, 0.2182], ["Y", 0.2574, 0.1185, 0.3901], ["O", 0.4699, 0.5924, 0.3988], ["O", 0.3821, 0.1042, 0.8679], ["O", 0.2298, 0.2783, 0.666], ["O", 0.1732, 0.2941, 0.7697], ["O", 0.6714, 0.8864, 0.6728], ["O", 0.6678, 0.6763, 0.8459], ["O", 0.1384, 0.8301, 0.503], ["O", 0.6167, 0.9636, 0.8686], ["O", 0.9749, 0.3001, 0.8534], ["O", 0.0899, 0.7127, 0.5928], ["O", 0.6079, 0.5278, 0.3129], ["Y", 0.8175, 0.0934, 0.8191], ["O", 0.4483, 0.0825, 0.4174], ["Zr", 0.3371, 0.4564, 0.7225], ["Zr", 0.5017, 0.8349, 0.7316], ["O", 0.3531, 0.9312, 0.6171], ["Zr", 0.804, 0.7675, 0.7825], ["O", 0.1618, 0.3845, 0.3642], ["O", 0.6106, 0.9455, 0.5], ["O", 0.9466, 0.7194, 0.8038], ["O", 0.744, 0.423, 0.3798], ["O", 0.4545, 0.3967, 0.7668], ["O", 0.5576, 0.6766, 0.4988], ["O", 0.4643, 0.3105, 0.3734], ["O", 0.7708, 0.4287, 0.7634], ["Zr", 0.6026, 0.6838, 0.6451], ["Y", 0.8814, 0.4401, 0.4416], ["Y", 0.2314, 0.6778, 0.6474], ["O", 0.5117, 0.4808, 0.6757], ["O", 0.3153, 0.7389, 0.519], ["Zr", 0.3737, 0.5768, 0.5436], ["Zr", 0.5954, 0.3695, 0.7241], ["O", 0.3334, 0.2299, 0.4689], ["O", 0.9676, 0.1671, 0.5399], ["Y", 0.946, 0.1506, 0.3787], ["Zr", 0.7587, 0.0963, 0.6687], ["Y", 0.3152, 0.1991, 0.8091], ["O", 0.7595, 0.6988, 0.7079], ["Zr", 0.2724, 0.5536, 0.4145], ["O", 0.9518, 0.1082, 0.6458], ["O", 0.4707, 0.7476, 0.5959], ["Y", 0.9044, 0.682, 0.6476], ["Zr", 0.0949, 0.3242, 0.6202], ["H", 0.2136, 0.365, 0.3383], ["H", 0.9797, 0.9273, 0.3239], ["H", 0.381, 0.3521, 0.1882], ["H", 0.193, 0.1781, 0.2831], ["H", 0.2417, 0.5854, 0.9147], ["H", 0.287, 0.3348, 0.9018], ["H", 0.6826, 0.6043, 0.8637], ["H", 0.6288, 0.4039, 0.8957]]}, "definitions": "The barrier for holes is the channel's valence edge less the insulator's, and that for electrons is the insulator's conduction edge less the channel's. By our own rule, the glass's valence edge passes over one filled level for every 20 anions, which in oxides usually puts it 0.2 to 0.7 eV under the highest, and with nitrogen can put it further. Its conduction edge passes over up to as many empty levels that are spread over fewer than ten atoms.", "run_times": ["r²SCAN and HSE06 on the channel in our DFT code, 2 runs (3 to 12 atoms): 8 to 30 s each on 16 vCPUs (AMD EPYC, Intel Xeon).", "melt, quench and vibrations of the glass with PET-MAD, 6 runs (98 atoms): 1,517 to 1,562 s each on 4 vCPUs (AMD EPYC).", "r²SCAN relaxation of the glass in our DFT code, 6 runs (98 atoms): 111 to 409 s each on 16 vCPUs (AMD EPYC).", "levels of the glass in our DFT code, once with HSE06 and twice with dielectric-dependent PBE0, 6 runs (98 atoms): 197 to 481 s each on 16 vCPUs (AMD EPYC, Intel Xeon).", "melt and quench of the film with PET-MAD, 16 runs (124 atoms): 1,610 to 2,078 s each on 4 vCPUs (AMD EPYC).", "relaxation of the sheet on the film with PET-MAD and D3, 16 runs (160 atoms): 314 to 682 s each on 4 vCPUs (AMD EPYC, Intel Xeon).", "r²SCAN+rVV10 relaxation of the stack in our DFT code, 16 runs (160 atoms): 63 to 151 s each on 16 vCPUs (AMD EPYC, Intel Xeon)."]}